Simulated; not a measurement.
{"film": "amorphous In–Ga–Zn oxide (In:Ga:Zn = 2:3:1)", "defect": "an oxygen vacancy", "series": "Oxygen vacancies in amorphous In–Ga–Zn oxide (In:Ga:Zn = 2:3:1), from site to site", "method": "Plane-wave PAW DFT in our DFT code, at the one k-point (¼, ¼, ¼) and at the film's own fixed lattice. r²SCAN found the structures, with the middle of a smooth cutoff at 330 eV in the searches and then at 540 eV. HSE06, DD-PBE0 and HISS are single points at those structures, at 510 eV. DD-PBE0 has 1/ε∞ = 0.282 of exact exchange, by the film's calculated ε∞, and HISS is a double range-separated hybrid. An even number of electrons was relaxed without spin, and then tested for a lower magnetic state in r²SCAN, but in the hybrids only at saddles with a narrow gap. \"HSE06, relaxed\" is no single point, but has each structure converged again in HSE06. At each charge DFT relaxed starting structures about the site, and for a full shell that stayed there a learned potential proposed more. The lowest form at the site was taken, which needn't be the lowest in the cell. Where hops were searched, it then settled, step by step, into any lower minimum that it reaches with its electrons kept, either over less than 0.2 eV or, if that minimum is no hop away, by a way no higher than its lowest hop. Values are for the settled form unless they say otherwise. A vacancy lies at that O site of the perfect film which is left over when all O are matched to those by the least movement, so it can move while trapped electrons stay on some of the same metals. An ionised one often settles at another site, and its main level then includes that move. Annealing, which wasn't done, would let an ionised one find lower sites and the glass close up further about it, and so raise its levels. A formation energy has the Fermi level at the conduction edge, counts O from ½O₂ and H from ½H₂ at rest, and has Kumagai and Oba's correction for a charge's images. A level (q/q′) is the Fermi level at which those charges tie. Levels are counted from the same method's conduction edge in the perfect cell, with its atoms at rest, so a negative one is in the gap and a positive one in the band. That edge is at Γ, from a 2×2×2 mesh. Electrons that spread over more than a quarter of the atoms are the band's, and give no value. Atoms' shares and charges, lengths and harmonic wavenumbers are r²SCAN's. A free energy adds the ideal gas and three modes for each atom that comes or goes, and no other change in the film's vibrations or edges. To see whether the glass itself had relaxed, each full shell's form was undone, with any missing O put back in the best of up to 25 holes. A form one hop away wasn't, and may include such a gain. It's the end of one of the lowest few hops, and others may end lower. In, Ga and Zn count as bonded to O within 2.65, 2.35 and 2.5 Å, and to H within 2.45, 2.2 and 2.25. A bond to O is broken or made if it passes that by 0.15 Å on both sides. Coordinates are in Å from the O, the vacant site, the H or the middle of two H.", "film's_making": "The film is modelled by 8 cubic, periodic and stoichiometric cells of 174 atoms, with no surface and no hydrogen of their own. A learned potential cooled each from a melt, at 10 K/ps from 1,900 to 700 K, at no pressure. r²SCAN relaxed the cells to zero pressure, though a cube keeps a shear stress of about 1 GPa, and aged them: it put a vacancy (neutral, and +2) or a proton at each O, or a hydride beside each metal atom, relaxed, undid that and relaxed again, and kept any form that was over 0.04 eV lower with no O–O or metal–metal bond. A wider search can still find lower ones. A sputtered or ALD film isn't made so, and its structure may differ.", "known_errors": "At 34 sites r²SCAN's search was repeated with twice the effort and another seed. Of their 60 forms, 49 kept their energy within 0.05 eV. Seven came out lower, by up to 0.4 eV (about 30% of r²SCAN's gap), and four higher, by up to 0.75. Forms in five compositions were relaxed again in cells eight times as large, in r²SCAN at the lower cutoff and with no new search. Some bare vacancies then gave their electrons to the band, and fell by 0.4 to 1.5 eV (30% of r²SCAN's gap or more), so the small cell can hold forms that a film wouldn't. They were all three neutral ones whose filled level lay within 0.3 eV of the conduction edge, three of 13 from there to 0.7, and seven of nine at +1 within 0.6, but none of 13 deeper forms. With electrons kept at the defect, 39 levels moved by 0.05 eV (root mean square; 4% of that gap), and 81 formation energies by 0.06, but 20 others, in which more than five atoms move over 0.5 Å, by 0.18 (15%). At the same structures, 16 r²SCAN levels differed in VASP by 0.04 eV, and 40 formation energies by 0.07 (root mean squares; 3 and 5% of the gap). From each method's conduction edge, 29 levels lay on average 0.57 eV higher in r²SCAN than in the RPA with G₀W₀'s edge, and 0.40 higher in HSE06 (19 and 14% of G₀W₀'s gap). DD-PBE0's and HISS's differed from the RPA's by 2 and 5% of it (root mean squares), though their gaps are 17% wider. Where the ionised vacancy barely stays at its site, how far it settles depends on the search. ", "lab_check": "We found no measured thermodynamic level or formation energy of this defect in an amorphous film, so those and their trends with composition are unchecked. In crystalline ZnO, each method makes the vacancy deep, with no stable +1 charge, as is observed. Its filled level's depth there was 32% (1.0 eV) less than its absorption peak's energy in HSE06, which misses our bar of 0.8 eV, and 9 to 11% less in DD-PBE0 and HISS. With no bar set, 53 neutral vacancies' filled levels in amorphous InGaZnO₄ were compared with the mean optical depths of states in two sorts of transistor, which were put down to vacancies only by comparison with DFT. On average HSE06's were 17 and 31% too shallow, DD-PBE0's 36 and 13% too deep, and HISS's within 15%. HSE06's gap of amorphous InGaZnO₄ is 21% under measured ones, and DD-PBE0's and HISS's are 8 to 9% over.", "cell": {"atoms": "In24 Ga36 Zn12 O102", "side_Å": 12.98, "film's_density_g/cm³": 5.81}, "site": "cell 7, site 98 (Ga2Zn), an O that was chosen at random, apart from its cell's others, but its defect then led to a lower form of the cell, in which it needn't be a typical one", "that_O_in_the_perfect_film": {"its_metals_(and_how_many_O_each_has)": "Ga at 1.87 Å (4 O), Ga at 1.92 Å (5 O), Zn at 1.98 Å (4 O)", "Bader_charge_e": -1.32, "electron's_potential_energy_over_the_mean_at_O_eV": -0.42, "atoms_within_3.5_Å_xyz": "O 0.00 0.00 0.00; Ga 1.43 -0.57 1.06; Ga -0.74 -0.82 -1.58; Zn -1.59 0.69 0.94; O -1.21 0.93 -2.25; In 0.09 2.35 -1.37; O 1.82 1.04 2.01; O 1.15 -0.40 -2.64; O -2.35 -1.55 -0.78; O -1.34 2.69 0.14; O 0.97 -2.08 1.98; O 2.93 -1.03 0.12; O -1.58 -1.44 2.53; O -0.25 -2.48 -2.26; Zn 2.94 -0.66 -1.70"}, "cell's_gap_eV": {"r²SCAN": 1.38, "HSE06": 2.52, "DD-PBE0": 3.53, "HISS": 3.47, "HSE06, relaxed": 2.58}, "calculated_static_permittivity_in_the_correction": 12.9, "charges": [{"charge": "+2", "starting_structures": "28, of which 5 went to another place or bonding", "film's_change": {"furthest_move": "Ga by 1.14 Å", "move_over_0.5_Å": "2 Ga, 3 O and 1 Zn", "bonds_broken": "2 In–O, 1 Ga–O and 2 Zn–O", "bonds_made": "1 In–O, 2 Ga–O and 2 Zn–O"}, "atoms_within_3.5_Å_xyz": "Zn -1.84 0.49 1.02; In 0.02 2.02 -1.52; O 1.20 0.46 -2.20; O -1.28 2.34 0.10; Ga 2.04 -0.72 1.65; O -1.53 0.59 -2.27; O -1.75 -1.36 1.80; O 1.74 1.06 2.00; Ga -1.56 -1.27 -2.25; O 0.88 -2.06 2.10; O 2.98 -1.14 0.16; Zn 2.80 -0.45 -1.57; O -0.10 -2.42 -2.26; O -2.70 -1.75 -0.90; O -1.56 1.43 2.72", "formation_energy_eV": {"r²SCAN": 3.61, "HSE06": 3.87, "DD-PBE0": 4.78, "HISS": 5.04, "HSE06, relaxed": 3.95}, "of_which_the_images'_correction_in_r²SCAN_eV": 0.39, "a_lower_form_one_hop_away": {"hop": "the vacancy moves", "barrier_in_r²SCAN_eV": 0.67, "formation_energy_eV": {"r²SCAN": 3.1, "HSE06": 3.27, "DD-PBE0": 4.16, "HISS": 4.33, "HSE06, relaxed": 3.33}}}, {"charge": "+1", "starting_structures": "7, of which 4 gave electrons to the conduction band", "trapped_electrons": {"of_the_highest_filled_level": "Ga with 3 O has 32% (and gains 0.49 e), Zn with 4 O has 10% (and gains 0.09 e)", "closest_of_those_metals": "Ga–Zn at 3.22 Å, against 3.27 in the perfect film"}, "film's_change": {"furthest_move": "Ga by 1.12 Å", "move_over_0.5_Å": "1 Ga, 3 O and 1 Zn", "bonds_broken": "2 In–O, 1 Ga–O and 2 Zn–O", "bonds_made": "1 In–O, 1 Ga–O and 2 Zn–O"}, "trapped_electrons'_Kohn–Sham_level_eV": {"r²SCAN": -0.56, "HSE06": -1.03, "DD-PBE0": -1.91, "HISS": -1.54, "HSE06, relaxed": -1.12}, "formation_energy_eV": {"r²SCAN": 4.44, "HSE06": 4.59, "DD-PBE0": 5.11, "HISS": 5.48, "HSE06, relaxed": 4.62}, "of_which_the_images'_correction_in_r²SCAN_eV": 0.1}, {"charge": "0", "starting_structures": "34, of which 5 gave electrons to the conduction band", "trapped_electrons": {"of_the_highest_filled_level": "Ga with 3 O has 26% (and gains 0.79 e), Zn with 3 O has 18% (and gains 0.36 e)", "closest_of_those_metals": "Ga–Zn at 2.62 Å, against 3.27 in the perfect film"}, "film's_change": {"furthest_move": "Ga by 1.08 Å", "move_over_0.5_Å": "1 Ga, 2 O and 1 Zn", "bonds_broken": "2 In–O, 1 Ga–O and 1 Zn–O", "bonds_made": "1 In–O, 1 Ga–O and 1 Zn–O"}, "atoms_within_3.5_Å_xyz": "Ga 1.00 -0.53 1.00; Zn -1.42 0.47 0.95; In 0.05 1.99 -1.47; O 1.19 0.49 -2.30; O -1.51 0.60 -2.28; O -1.26 2.52 0.07; O 2.65 -1.01 0.18; O 1.80 1.05 2.02; Ga -1.51 -1.26 -2.23; O 0.89 -2.11 2.03; Zn 2.78 -0.39 -1.57; O -2.61 -1.77 -0.84; O -0.08 -2.42 -2.29; O -1.64 -1.50 2.56; O -1.62 1.43 2.70", "trapped_electrons'_Kohn–Sham_level_eV": {"r²SCAN": -0.75, "HSE06": -1.32, "DD-PBE0": -2.2, "HISS": -1.83, "HSE06, relaxed": -1.4}, "formation_energy_eV": {"r²SCAN": 4.26, "HSE06": 4.17, "DD-PBE0": 4.28, "HISS": 4.77, "HSE06, relaxed": 4.15}}], "level_(+2/0)_from_the_conduction_edge_eV": {"r²SCAN": 0.32, "HSE06": 0.15, "DD-PBE0": -0.25, "HISS": -0.14, "HSE06, relaxed": 0.1}, "that_level_with_the_lower_forms_one_hop_away_eV": {"r²SCAN": 0.58, "HSE06": 0.45, "DD-PBE0": 0.06, "HISS": 0.22, "HSE06, relaxed": 0.41}, "stable_charge_at_the_conduction_edge,_before_any_hop": {"r²SCAN": "+2", "HSE06": "+2", "DD-PBE0": "0", "HISS": "0", "HSE06, relaxed": "+2"}, "those_methods_agree_on_it": false, "levels_with_every_charge_at_the_chosen_site_eV": {"(+2/+1)": {"r²SCAN": 0.82, "HSE06": 0.73, "DD-PBE0": 0.33, "HISS": 0.44, "HSE06, relaxed": 0.67}, "(+1/0)": {"r²SCAN": -0.18, "HSE06": -0.42, "DD-PBE0": -0.83, "HISS": -0.71, "HSE06, relaxed": -0.47}}, "correlation_energy_U_there,_the_second_electron's_level_less_the_first's_eV": {"r²SCAN": -1.0, "HSE06": -1.15, "DD-PBE0": -1.16, "HISS": -1.16, "HSE06, relaxed": -1.13}, "notes": ["Adding this defect and undoing it lowered the cell by 0.73 eV in r²SCAN, so the search began again from the lower cell, in which the chosen O may have moved, and all values are counted from that.", "At charge +1, in r²SCAN, the highest filled level lies over the conduction edge or within 0.6 eV of it, so in a larger cell the band may take its electrons.", "In DD-PBE0 and HISS, the other charge is the stable one after that hop."], "note_on_the_runs": "A run of rough relaxations has up to four, with the time of all and the steps of the longest.", "run_times": ["rough r²SCAN relaxations of a search, in our DFT code, 17 runs (173 atoms): 93 to 294 s each on 8 vCPUs (AMD EPYC).", "relaxations with a learned potential, and not DFT, 8 runs (173 atoms): 3 to 7 s each on one shared H100.", "rough r²SCAN relaxations of a search, in our DFT code, 115 runs (173 to 174 atoms): 69 to 2,926 s each on 4 vCPUs (AMD EPYC, Intel Xeon).", "r²SCAN relaxation and single point, in our DFT code, 8 runs (173 to 174 atoms): 167 to 466 s each on 8 vCPUs (AMD EPYC, Intel Xeon).", "single points in HSE06, DD-PBE0, HISS, with the search for lower states, in our DFT code, 4 runs (173 to 174 atoms): 43 to 105 s each on one H100.", "HSE06 relaxation and single point, in our DFT code, 4 runs (173 to 174 atoms): 26 to 52 s each on one H100.", "the molecule O₂ in each method, in our DFT code (2 atoms): 42 s on one H200.", "r²SCAN force constants by finite differences, in our DFT code (174 atoms): 278 s on 8 vCPUs (Intel Xeon).", "rough r²SCAN relaxations of a search, in our DFT code (174 atoms): 10 s on one H200.", "single points in r²SCAN, HSE06, DD-PBE0, HISS, with the search for lower states, in our DFT code (174 atoms): 134 s on one H100.", "single points in HSE06, with the search for lower states, in our DFT code (174 atoms): 46 s on one H100.", "r²SCAN relaxation and single point, in our DFT code (174 atoms): 14 s on one H200."]}